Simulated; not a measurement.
{"formula": "Ag6OsF12", "space_group": "R-3", "property": "magnetic ground state among collinear orders", "method": {"name": "r²SCAN", "program": "dft", "known_error": "On insulators without a U in our tests, it told rightly whether a magnet has a net moment or is an antiferromagnet in 124 of 135, missed measured ordered moments by 0.4 μB on average, and gave an order to 9 of 22 that really have none. Its competing phases and elements may have used any of our builds. Put on one zero, their energies agreed within 0.13 meV per atom in nine of ten, but about one magnetic run in fifty ended in another state."}, "notes": ["The moments are spins alone, and a site's is that within a sphere whose radius is about 0.4 of its atom's shortest bond. That holds only a third to three quarters of a 4d or 5d ion's spin.", "A label such as F1 counts that element's sites, in the structure's order.", "The values with spin–orbit coupling rest on a further run, with no atom moved and the spins started along c. All the others leave it out.", "The ground state's band edges weren't searched for again with spin–orbit coupling, so its gap with that may be too wide. The ground state's two gaps alone don't show whether spin–orbit coupling has inverted the bands.", "The magnetic orders were compared without spin–orbit coupling, which is strong on Os, and can change which is lowest."], "caution": "Some of these results are doubtful; see the notes after them.", "structure": {"cell": {"a": 10.183, "c": 9.89}, "sites": [["Ag", "18f", 0.0307, 0.243, 0.6412], ["Os", "3a", 0, 0, 0], ["F", "18f", 0.014, 0.2274, 0.3936], ["F", "18f", 0.0572, 0.175, 0.8922]], "relaxed_in": "r²SCAN", "starting_structure": "a calculated one from the Alexandria database"}, "values": {"magnetic_order": "antiferromagnetic", "kind_of_order_is_decided_in_this_method": true, "net_moment_μB_per_formula_unit": 0.0, "site_moments_μB": {"Ag": [0.1, -0.1], "Os": [1.34, -1.34], "F1": [0.03, -0.03], "F2": [0.11, -0.11]}, "with_spin_orbit": {"sizes_of_spin_moments_μB": {"Os": 1.28}}, "without_it_on_the_same_k_points": {"sizes_of_spin_moments_μB": {"Os": 1.34}}, "list_of_orders": [{"order": "the ground state's order (spins opposed in all of the Os–Os pairs at 6.74 Å)", "energy_meV_per_magnetic_atom": -9.1}, {"order": "spins opposed in 2/3 of the Os–Os pairs at 6.74 Å", "energy_meV_per_magnetic_atom": -1.8}, {"order": "parallel spins", "energy_meV_per_magnetic_atom": -1.0}, {"order": "spins opposed in 1/3 of the Os–Os pairs at 6.74 Å", "energy_meV_per_magnetic_atom": 2.0}]}, "ground_state": {"method": "r²SCAN", "program": "dft", "energy_above_hull_meV_per_atom": 28}, "notes_on_the_results": {"notes": ["By their coarse meshes of k-points, the list's energies can be several meV off.", "Spins are opposed in all of the Os–Os pairs at 6.74 Å and in none at 8.83 Å. The spins form alternating (001) layers, 3.3 Å apart. With its spins parallel, the net moment is 2.00 μB per formula unit, which counts the spin outside the spheres too.", "This is the lowest state found from 15 collinear starts. The list's distances and energies, per Os, are from rougher runs with fewer k-points, on the structure relaxed from parallel spins. With the two compared states relaxed and with the full k-points, this state lies 8.5 meV per Os below parallel spins. The list leaves out further states, from +23 up.", "Without a U, the gap in r²SCAN of a compound with moments on an open d shell can be several times too narrow."]}}